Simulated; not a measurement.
{"material": "amorphous Ta₅₄Al₂₉Ti₁₇ oxide", "family": "optical oxide films and glasses", "design": {"base": "Ta", "second": "Al", "second_percent": 29, "third": "Ti", "third_percent": 17, "fourth": null, "fourth_percent": 0}, "nominal_atomic_percent": {"Al": 9.28, "O": 68.0, "Ta": 17.28, "Ti": 5.44}, "method": "One cell of this glass, which learned potentials quenched from the melt and DFT then relaxed. One cell's values scatter about the glass's. Springs kept the hot anions from pairing. So fast a quench leaves more disorder than a real glass has, and the composition may really crystallise or unmix. VASP then calculated the cells in r²SCAN+rVV10 at one k-point, without spin. A cell counts as relaxed if no force is over 0.15 eV/Å. A learned potential proposes how the ions follow a strain or a field, and directions in which it slides are pinned. That can leave one cell's modulus a fifth too high. The moduli are Voigt's averages, an upper bound. Neighbours are counted within 1.32 times the cation's usual distance to its three nearest anions, and their means are over the cations. The mean bond length averages each kind of bond's median. The formation energy is from the elements' crystals and molecules, whose runs had their own cutoff and k-meshes, with no correction. The electrons' responses are plain r²SCAN's. The spectrum is of independent electrons on a finer mesh, with the empty bands raised by HSE06's shift. Tauc's line is fitted where α is 30,000 to 200,000 per cm, and no gap is given where it ends well below the cells' lowest transitions. The index is at 633 nm, from ε∞ in a finite field, with that spectrum's dispersion.", "check_against_measurements": {"summary": "Against measurements on dense films and bulk glasses of oxides and oxynitrides, this method's mean error, and its root-mean-square error in a change, were: density 1% low and 5% (45 cases); Young's modulus 18% low and 21% (29 cases); index 1% high and 3% (34 cases); dielectric constant κ 3% low and 37% (76 cases); Tauc gap 13% low and 23% (31 cases, and 1 with no value). Over amorphous materials of all sorts, they were 1% high and 2% for 50 bond lengths, and 1% high and 13% for 53 coordination numbers. No formation energy or thermal conductivity was compared.", "properties": {"density": {"bar": "met", "least_change_taken_as_resolved": "12%"}, "Young's modulus": {"bar": "missed, with an error in a change of 21% (23% among films), against a bar of 11% and 64% for predicting no change", "least_change_taken_as_resolved": "26%"}, "refractive index": {"bar": "missed, with an error in a change of 4.1% among films, against a bar of 3.5% and 19% for predicting no change", "least_change_taken_as_resolved": "7%"}, "dielectric constant κ": {"bar": "missed, with an error in a change of 37% (45% among films), against a bar of 15% and 90% for predicting no change", "least_change_taken_as_resolved": "57%"}, "Tauc gap": {"bar": "missed, with an error in a change of 23%, against a bar of 9% and 39% for predicting no change", "least_change_taken_as_resolved": "26%"}, "mean bond length": {"bar": "missed, with an error in a change of 2.7% among films, against a bar of 2% and 22% for predicting no change", "least_change_taken_as_resolved": "4%"}, "mean coordination number": {"bar": "missed, with an error in a change of 13% (15% among films), against a bar of 10% and 69% for predicting no change", "least_change_taken_as_resolved": "17%"}}}, "atoms_in_the_cell": {"Al": 9, "O": 66, "Ta": 17, "Ti": 5}, "density_g_per_cm3": 6.552, "youngs_modulus_gpa": 133.412, "mean_coordination": 5.419, "mean_bond_length_angstrom": 1.92, "formation_energy_ev_per_atom": -3.11, "static_dielectric_constant": 18.616, "refractive_index": 2.107, "tauc_gap_ev": 4.184, "bulk_modulus_gpa": 102.874, "shear_modulus_gpa": 51.958, "electronic_dielectric_constant": 4.261, "hse06_gap_between_levels_at_gamma_ev": 4.265, "failures": [], "structure_from_the_learned_potential": {"cubic_cell_side_angstrom": 10.628, "positions_angstrom": {"Al": [[9.736, 3.725, 3.781], [8.557, 4.904, 1.058], [3.919, 7.254, 7.489], [5.668, 9.772, 6.974], [3.196, 5.021, 2.602], [7.25, 3.274, 9.546], [1.004, 4.746, 6.715], [6.855, 2.544, 4.724], [3.8, 1.253, 6.572]], "O": [[2.021, 1.241, 6.771], [3.272, 7.973, 5.998], [10.381, 6.303, 8.996], [5.142, 8.408, 8.015], [0.867, 6.46, 6.286], [6.243, 3.205, 3.266], [4.609, 0.423, 7.973], [0.242, 2.686, 4.567], [0.364, 1.243, 1.475], [5.483, 3.876, 9.61], [8.768, 7.589, 3.371], [4.577, 10.469, 5.651], [4.32, 0.91, 0.826], [7.804, 1.771, 8.836], [2.271, 3.499, 2.913], [7.354, 10.232, 7.359], [2.062, 9.485, 1.682], [9.722, 0.088, 3.79], [2.516, 7.085, 8.516], [7.753, 8.118, 8.987], [8.866, 3.615, 10.362], [4.287, 6.282, 1.747], [9.83, 6.131, 1.37], [10.197, 5.43, 3.967], [0.834, 8.466, 4.035], [4.357, 3.795, 1.564], [8.286, 10.369, 0.536], [1.852, 7.164, 0.474], [1.906, 6.276, 2.834], [0.937, 4.232, 0.207], [4.091, 2.922, 7.372], [3.933, 2.288, 5.05], [0.889, 9.363, 7.017], [6.229, 8.692, 5.544], [6.735, 2.388, 0.567], [7.377, 5.506, 4.621], [9.939, 0.884, 6.646], [8.443, 3.25, 4.883], [9.906, 4.395, 6.689], [6.17, 7.268, 3.558], [10.2, 8.856, 1.826], [3.309, 5.05, 10.221], [6.978, 8.045, 0.956], [8.895, 8.81, 5.649], [5.27, 0.792, 3.133], [6.192, 3.62, 5.979], [5.274, 6.564, 9.742], [4.101, 8.817, 3.046], [7.891, 5.856, 10.256], [8.124, 6.524, 6.657], [4.353, 5.02, 4.074], [7.72, 4.529, 8.15], [6.794, 5.145, 1.609], [2.17, 10.359, 9.221], [7.165, 0.893, 5.128], [3.175, 2.037, 9.635], [4.159, 8.87, 0.06], [9.809, 10.196, 8.887], [6.068, 10.186, 9.775], [4.42, 5.642, 7.003], [1.916, 0.612, 3.799], [2.279, 4.094, 5.653], [9.434, 3.572, 2.064], [7.195, 9.688, 3.263], [1.848, 4.441, 8.27], [0.304, 1.899, 9.329]], "Ta": [[1.61, 5.975, 9.695], [8.554, 6.351, 8.653], [1.447, 8.112, 5.801], [0.069, 6.814, 2.851], [6.026, 8.251, 9.927], [8.018, 10.623, 9.114], [8.268, 9.072, 1.872], [5.34, 9.782, 3.975], [0.684, 10.399, 2.607], [0.762, 0.449, 8.033], [3.927, 0.169, 9.784], [7.63, 7.476, 4.92], [2.045, 2.453, 4.38], [10.497, 2.783, 0.321], [4.345, 4.187, 5.873], [5.405, 2.226, 1.779], [8.819, 0.035, 5.469]], "Ti": [[8.182, 4.548, 6.3], [5.117, 5.188, 0.314], [3.526, 3.592, 8.985], [6.057, 5.508, 3.262], [3.193, 8.085, 1.476]]}}, "structure_relaxed_by_dft": {"cubic_cell_side_angstrom": 10.536, "positions_angstrom": {"Al": [[9.726, 3.707, 3.645], [8.408, 4.661, 1.024], [3.825, 7.259, 7.533], [5.612, 9.674, 7.019], [3.255, 4.861, 2.496], [7.206, 3.372, 9.371], [0.987, 4.754, 6.641], [6.788, 2.575, 4.734], [3.801, 1.266, 6.509]], "O": [[2.008, 1.261, 6.579], [3.257, 7.936, 5.976], [10.154, 6.138, 8.97], [4.986, 8.431, 8.145], [0.875, 6.447, 6.184], [6.054, 2.885, 3.253], [4.596, 0.476, 7.919], [0.184, 2.532, 4.427], [0.508, 1.206, 1.387], [5.353, 3.828, 9.38], [8.816, 7.555, 3.274], [4.591, 10.36, 5.6], [4.128, 0.861, 0.878], [7.638, 1.796, 8.703], [2.304, 3.402, 2.923], [7.298, 10.037, 7.425], [2.097, 9.391, 1.491], [9.535, 0.018, 3.475], [2.432, 7.129, 8.586], [7.649, 7.903, 9.161], [8.915, 3.521, 10.128], [4.458, 6.202, 1.758], [9.511, 6.034, 1.176], [10.325, 5.367, 3.634], [0.878, 8.397, 3.782], [4.357, 3.711, 1.461], [8.208, 10.521, 0.672], [1.377, 7.058, 0.665], [2.131, 6.285, 2.728], [1.004, 4.203, 0.286], [3.994, 2.935, 7.309], [3.957, 2.276, 4.987], [0.914, 9.295, 6.841], [6.152, 8.476, 5.722], [6.673, 2.57, 0.523], [7.236, 5.695, 4.609], [9.886, 0.879, 6.468], [8.312, 3.41, 4.639], [9.84, 4.351, 6.463], [6.042, 7.527, 3.53], [10.109, 8.797, 1.601], [3.263, 5.092, 10.189], [6.939, 8.232, 1.169], [9.03, 8.77, 5.677], [5.488, 0.35, 2.873], [6.145, 3.705, 5.917], [5.242, 6.506, 9.702], [3.8, 8.601, 3.193], [7.367, 5.292, 10.124], [8.177, 6.563, 6.688], [4.346, 4.982, 4.02], [7.641, 4.461, 7.922], [6.812, 5.074, 1.834], [2.142, 10.205, 9.06], [7.147, 1.007, 5.303], [3.136, 2.002, 9.548], [4.089, 8.703, 0.225], [9.724, 10.178, 8.817], [5.995, 10.152, 9.817], [4.307, 5.649, 6.999], [1.953, 0.508, 3.781], [2.23, 4.054, 5.588], [9.351, 3.404, 1.965], [7.35, 9.471, 3.805], [1.767, 4.467, 8.212], [0.41, 1.926, 9.129]], "Ta": [[1.548, 5.921, 9.672], [8.345, 6.228, 8.632], [1.45, 8.064, 5.604], [0.104, 6.778, 2.444], [5.868, 8.222, 10.104], [7.915, 0.062, 9.119], [8.311, 9.254, 2.057], [5.262, 9.454, 4.014], [0.809, 10.252, 2.489], [0.743, 0.441, 7.892], [3.845, 0.143, 9.704], [7.679, 7.594, 4.899], [2.016, 2.358, 4.403], [10.499, 2.724, 0.269], [4.282, 4.198, 5.852], [5.377, 2.091, 1.716], [8.761, 0.06, 5.28]], "Ti": [[8.125, 4.622, 6.125], [5.357, 5.07, 0.275], [3.457, 3.607, 8.958], [5.889, 5.773, 3.218], [3.056, 7.83, 1.694]]}}, "run_times": ["melt and quench on the learned potential PET-MAD-S 1.6 (with VASP's single points, to correct its pressure), 6 runs (97 to 103 atoms): 5,691 to 6,583 s each on 4 vCPUs (AMD EPYC).", "r²SCAN+rVV10 relaxation in VASP, 6 runs (97 to 103 atoms): 444 to 2,624 s each on 16 vCPUs (AMD EPYC, Intel Xeon).", "r²SCAN response to a field in VASP, 4 runs (97 to 100 atoms): 1,545 to 2,789 s each on 16 vCPUs (AMD EPYC).", "r²SCAN+rVV10 force constants in VASP, 4 runs (97 to 100 atoms): 546 to 872 s each on 16 vCPUs (AMD EPYC, Intel Xeon).", "r²SCAN+rVV10 elastic constants in VASP, 6 runs (97 to 103 atoms): 770 to 1,611 s each on 16 vCPUs (AMD EPYC, Intel Xeon).", "HSE06 levels in VASP, 4 runs (97 to 100 atoms): 164 to 344 s each on 16 vCPUs (AMD EPYC, Intel Xeon).", "r²SCAN optical spectrum in VASP, 4 runs (97 to 100 atoms): 427 to 977 s each on 16 vCPUs (AMD EPYC, Intel Xeon).", "r²SCAN response to a field in VASP (again, by damped steps, as the Born charges had missed their sum rule) (100 atoms): 1,703 s on 16 vCPUs (Intel Xeon)."]}